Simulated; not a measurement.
{"material": "Ni on InGaP₂(001)", "family": "semiconductors under one contact", "design": {"semiconductor": "InGaP2", "face": "(001)", "contact": "Ni"}, "name": "Ni on InGaP₂(001)", "semiconductor": "InGaP2", "semiconductor_face": "(001)", "contact": "Ni", "contact_structure": "fcc", "contact_space_group": "Fm-3m", "spin": "parallel moments", "terminating_element": null, "segregated_element": null, "method": "Periodic cells of alternating semiconductor and contact, each with two interfaces and its own orientation of the contact, which takes the strain. The learned potential PET-MAD chose each cell's endings and arrangement. Our DFT code then relaxed all but the semiconductor's middle in r²SCAN (PAW, 480 eV). A barrier joins r²SCAN's Fermi level to the bulk's HSE06 band edges through the electrostatic potential in that middle, with spin–orbit coupling in the valence edge. It and the interface energy are means of the cell's two interfaces. The interface energy is against the bulk semiconductor and the strained contact, whose strain energy is the learned potential's, at the chemical potentials given, which are in the middle of any range that is left free, and against the pure element for any added atoms. That with no reservoir has each cell at the potentials that favour it least, of those that the two crystals allow with the difference between the two mixed elements held as given. A relaxation has settled once its forces are under 0.12 eV/Å and the next step promises under 0.03 eV, or once they are under 0.35 eV/Å and two steps have gained under 0.03 eV.", "check_against_measurements": {"summary": "The calculated electron barriers were compared with 84 published values, for cleanly laid metals and a few silicides on 16 semiconductors, and their difference between two semiconductors under one contact was 0.42 eV off (root mean square), or 0.38 eV without two partly finished cases. Diamond, SiC, GaN and ZnO were then set aside, as their barriers had been 0.6 to 1.2 eV off in separate checks of changing the contact, and on the other eleven it was 0.30 eV off, against 0.58 eV for predicting none, with barriers that were 0.16 eV too low on average, and nearly 0.4 eV on ZnS, ZnTe and CdTe. The difference between two contacts on one III–V crystal was worse than predicting none, and so was that between two nitrides or other such compounds on Si or Ge. On Ge, counting a later comparison, six of the seven contacts that were calculated under 0.35 eV measure 0.49 to 0.60. The ordered alloys, InAs, GaSb, AlSb, AlP, BP, BAs, BeTe, CdSe, the polar faces of CdS, compound contacts on any of these but Si and Ge, hole barriers, interface energies and the effect of changing the face are unchecked.", "properties": {"electron barrier": {"bar": "missed, with an error in a change of 0.42 eV, against a bar of 0.40 and 1.50 for predicting no change, once two partly finished cases are counted", "least_change_taken_as_resolved": "0.45 eV"}}, "failed": {"a barrier's change between two contacts on one III–V crystal": "an error in a change of 0.22 eV, against a bar of 0.40 and 0.17 for predicting no change", "a barrier's change between two nitrides or other such compounds on Si or Ge": "an error in a change of 0.36 eV, against a bar of 0.40 and 0.26 for predicting no change"}}, "notes": ["every interface is clean and at 0 K; the search lets the outer 3 to 4 Å of each crystal mix, which for a reactive metal can take up most or all of the contact, as that may be only 11 Å thick", "the search is short and can miss the lowest arrangement, and the barriers have no image lowering or band bending", "the k-mesh is shifted to leave out the zone's centre, so states at a band's very edge aren't sampled; a negative barrier means that the Fermi level lies in the band, and its size is rough", "VASP supplied the band edges' small steps from the k-mesh to the true extrema, and the spin–orbit shift", "the two mixed elements' chemical potentials differ as the energies of formation of InP and GaP do, or as nearly as the contact allows", "the learned potential has no spin; in r²SCAN the moments were set parallel and no other order was tried, though the real crystal may be antiferromagnetic or nonmagnetic", "InGaP₂ is an ordered crystal, which stands for the alloy with equal parts"], "caution": "Some of these results are doubtful; see the notes after them.", "electron_barrier_eV": 0.78, "hole_barrier_eV": 0.95, "hse06_band_gap_eV": 1.73, "interface_energy_J_per_m2": -0.07, "interface_energy_with_no_reservoir_J_per_m2": 0.16, "values_are": "means over the cells", "cells_without_a_result": 0, "barrier_standard_error_eV": 0.11, "barrier_standard_error_is": "from the difference between a cell's two interfaces", "chemical_potentials_against_the_elements_eV": {"In": -0.35, "Ga": -0.64, "P": -0.35, "Ni": 0.0}, "cells": [{"contact_face": "(111)", "contact_strains_percent": [2.9, -1.0], "area_angstrom2": 80.1, "formula": "Ga20In20Ni100P46", "electron_barrier_eV": 0.76, "hole_barrier_eV": 0.97, "interface_energy_J_per_m2": -0.18, "rough_electron_barriers_at_the_semiconductors_upper_and_lower_faces_from_the_field_in_its_middle_eV": [0.62, 0.9], "k_mesh": [4, 4, 1], "largest_force_eV_per_angstrom": 0.071, "relaxation_settled": true, "thickest_mixed_layer_angstrom": 2.4, "contact_atoms": 100, "contact_atoms_over_3.6_angstrom_from_the_semiconductors": 45, "structure_from_the_learned_potential": {"lattice_angstrom": [[4.002, 8.004, 0.0], [-8.004, 4.002, 0.0], [1.874, -1.574, 36.487]], "species": ["Ni", "Ni", "Ni", "Ni", "Ni", "Ni", "Ni", "Ni", "Ni", "Ni", "Ni", "Ni", "Ni", "Ni", "Ni", "P", "P", "P", "P", "P", "P", "Ni", "Ni", "Ni", "Ni", "Ni", "Ni", "Ni", "Ni", "Ni", "Ni", "Ni", "Ni", "In", "In", "In", "In", "In", "P", "P", "P", "P", "P", "Ga", "Ga", "Ga", "Ga", "Ga", "P", "P", "P", "P", "P", "In", "In", "In", "In", "In", "P", "P", "P", "P", "P", "Ga", "Ga", "Ga", "Ga", "Ga", "P", "P", "P", "P", "P", "In", "In", "In", "In", "In", "P", "P", "P", "P", "P", "Ga", "Ga", "Ga", "Ga", "Ga", "P", "P", "P", "P", "P", "In", "In", "In", "In", "In", "P", "P", "P", "P", "P", "Ga", "Ga", "Ga", "Ni", "Ga", "Ni", "Ga", "Ni", "Ni", "Ni", "Ni", "Ni", "Ni", "Ni", "Ni", "Ni", "Ni", "Ni", "P", "P", "P", "P", "P", "Ni", "Ni", "Ni", "Ni", "Ni", "Ni", "Ni", "Ni", "Ni", "Ni", "Ni", "Ni", "Ni", "Ni", "Ni", "Ni", "Ni", "Ni", "Ni", "Ni", "Ni", "Ni", "Ni", "Ni", "Ni", "Ni", "Ni", "Ni", "Ni", "Ni", "Ni", "Ni", "Ni", "Ni", "Ni", "Ni", "Ni", "Ni", "Ni", "Ni", "Ni", "Ni", "Ni", "Ni", "Ni", "Ni", "Ni", "Ni", "Ni", "Ni", "Ni", "Ni", "Ni", "Ni", "Ni", "Ni", "Ni", "Ni", "Ni", "Ni"], "cartesian_positions_angstrom": [[2.553, 6.03, -14.433], [-4.14, 6.062, -14.393], [-3.618, 8.481, -14.416], [3.007, 8.456, -14.41], [-0.501, 2.789, -14.37], [-6.592, 5.22, -14.327], [-3.158, 10.86, -14.354], [-1.773, 6.875, -14.35], [-1.332, 9.314, -14.343], [-2.329, 4.448, -14.33], [0.113, 5.234, -14.318], [-4.733, 3.694, -14.296], [-2.869, 2.083, -14.289], [0.654, 7.648, -14.24], [-6.036, 7.622, -14.18], [-0.039, 9.095, -12.702], [0.25, 3.787, -12.667], [-0.508, 6.511, -12.603], [-4.008, 7.41, -12.612], [3.733, 7.609, -12.553], [-3.876, 3.95, -12.326], [-5.194, 5.624, -12.262], [1.64, 6.392, -12.283], [-2.589, 5.744, -12.219], [-6.084, 3.29, -12.167], [2.007, 8.87, -12.176], [-1.81, 3.285, -12.157], [-4.013, 9.548, -12.105], [0.399, 1.675, -12.055], [-1.898, 8.162, -12.006], [-5.906, 7.957, -11.67], [-0.215, 5.071, -10.976], [-3.943, 2.256, -10.919], [-2.287, 9.813, -10.0], [-6.022, 6.087, -9.887], [-1.613, 2.058, -9.927], [2.156, 5.757, -9.88], [-2.156, 6.532, -9.834], [-3.98, 2.033, -8.559], [-0.023, 5.941, -8.476], [-4.052, 6.039, -8.268], [-4.013, 10.01, -8.188], [0.106, 1.991, -8.174], [-3.984, 3.955, -7.107], [-4.014, 7.993, -6.917], [0.01, -0.003, -6.903], [-0.028, 4.051, -6.995], [0.016, 8.033, -7.195], [-5.948, 3.99, -5.708], [1.971, 4.016, -5.683], [1.952, 8.005, -5.734], [-2.027, 3.998, -5.724], [-1.944, 8.004, -5.745], [-2.001, 10.005, -4.164], [-6.003, 6.003, -4.164], [2.001, 6.003, -4.164], [-2.001, 2.001, -4.164], [-2.001, 6.003, -4.164], [0.0, 10.005, -2.616], [-4.002, 6.003, -2.616], [-4.002, 10.005, -2.616], [0.0, 2.001, -2.616], [0.0, 6.003, -2.616], [-4.002, 4.002, -1.308], [-4.002, 8.004, -1.308], [0.0, 0.0, -1.308], [0.0, 4.002, -1.308], [0.0, 8.004, -1.308], [-6.003, 4.002, 0.0], [2.001, 4.002, 0.0], [2.001, 8.004, 0.0], [-2.001, 4.002, 0.0], [-2.001, 8.004, 0.0], [-2.001, 10.005, 1.549], [-6.003, 6.003, 1.549], [2.001, 6.003, 1.549], [-2.001, 2.001, 1.549], [-2.001, 6.003, 1.549], [0.0, 10.005, 3.098], [-4.002, 6.003, 3.098], [-4.002, 10.005, 3.098], [0.0, 2.001, 3.098], [0.0, 6.003, 3.098], [-4.002, 4.002, 4.406], [-4.002, 8.004, 4.406], [0.0, 0.0, 4.406], [0.0, 4.002, 4.406], [0.0, 8.004, 4.406], [-6.014, 3.924, 5.701], [1.998, 4.051, 5.714], [2.008, 7.943, 5.716], [-1.993, 4.071, 5.707], [-2.0, 8.006, 5.75], [-6.013, 5.978, 7.12], [-2.017, 2.011, 7.124], [-2.076, 9.986, 7.346], [-1.968, 6.031, 7.345], [1.973, 5.996, 7.366], [-3.942, 2.064, 8.762], [0.003, 2.029, 8.756], [-4.097, 5.921, 8.779], [-4.046, 9.98, 8.944], [-0.005, 5.96, 8.955], [0.22, 8.098, 10.022], [-4.394, 7.822, 10.126], [-3.736, 4.018, 10.159], [-1.953, 2.082, 10.204], [-0.132, 0.196, 10.26], [-6.232, 6.035, 10.362], [0.038, 3.814, 10.411], [-4.18, 10.038, 11.257], [0.152, 5.972, 11.404], [1.887, 8.036, 11.678], [-1.878, 4.035, 11.857], [2.031, 4.108, 11.88], [-6.49, 3.985, 12.006], [-0.234, 1.9, 12.105], [-4.372, 2.781, 12.113], [-4.01, 5.313, 12.153], [-0.814, 8.205, 12.13], [-3.327, 7.774, 12.213], [-1.825, 6.184, 12.375], [-2.316, 9.768, 12.393], [-2.449, 1.982, 12.492], [-6.025, 6.059, 12.545], [2.07, 6.142, 12.598], [-4.108, 9.923, 13.878], [-0.378, 6.746, 14.083], [0.209, 9.215, 14.131], [-3.293, 3.63, 14.159], [-0.949, 4.399, 14.166], [-4.767, 7.506, 14.152], [-7.639, 4.368, 14.18], [0.873, 2.776, 14.234], [2.028, 7.595, 14.19], [-1.726, 10.801, 14.219], [-2.833, 6.031, 14.246], [-5.226, 5.108, 14.288], [-2.186, 8.412, 14.242], [1.398, 5.091, 14.266], [-1.412, 2.001, 14.316], [-1.248, 9.42, 16.188], [-1.794, 7.016, 16.184], [-2.358, 4.616, 16.188], [-2.882, 2.216, 16.209], [-3.171, 10.98, 16.124], [-3.698, 8.595, 16.106], [-4.242, 6.207, 16.215], [-4.736, 3.792, 16.221], [-1.006, 0.595, 16.215], [2.478, 6.192, 16.152], [-6.091, 7.784, 16.218], [-6.65, 5.386, 16.221], [0.594, 7.81, 16.144], [0.04, 5.426, 16.191], [-0.485, 3.047, 16.246], [-2.696, 9.628, 18.119], [-3.221, 7.234, 18.143], [-3.766, 4.836, 18.186], [-4.294, 2.424, 18.182], [3.442, 7.216, 18.152], [-5.082, 8.819, 18.151], [-5.642, 6.417, 18.201], [-6.175, 4.019, 18.164], [1.58, 8.83, 18.175], [1.067, 6.435, 18.148], [0.52, 4.047, 18.194], [-0.042, 1.644, 18.189], [-0.802, 8.03, 18.143], [-1.361, 5.629, 18.167], [-1.91, 3.237, 18.196], [-4.108, 9.843, 20.124], [-4.623, 7.432, 20.154], [-5.168, 5.046, 20.187], [-1.71, 10.662, 20.131], [2.036, 7.45, 20.17], [1.529, 5.058, 20.156], [0.958, 2.651, 20.163], [-7.603, 4.251, 20.121], [0.169, 9.065, 20.15], [-0.341, 6.65, 20.111], [-0.886, 4.254, 20.15], [-1.452, 1.854, 20.176], [-2.211, 8.263, 20.091], [-2.78, 5.86, 20.144], [-3.321, 3.454, 20.163]]}, "structure_relaxed_in_r2scan": {"lattice_angstrom": [[4.002, 8.004, 0.0], [-8.004, 4.002, 0.0], [1.853, -1.522, 36.551]], "species": ["Ni", "Ni", "Ni", "Ni", "Ni", "Ni", "Ni", "Ni", "Ni", "Ni", "Ni", "Ni", "Ni", "Ni", "Ni", "P", "P", "P", "P", "P", "P", "Ni", "Ni", "Ni", "Ni", "Ni", "Ni", "Ni", "Ni", "Ni", "Ni", "Ni", "Ni", "In", "In", "In", "In", "In", "P", "P", "P", "P", "P", "Ga", "Ga", "Ga", "Ga", "Ga", "P", "P", "P", "P", "P", "In", "In", "In", "In", "In", "P", "P", "P", "P", "P", "Ga", "Ga", "Ga", "Ga", "Ga", "P", "P", "P", "P", "P", "In", "In", "In", "In", "In", "P", "P", "P", "P", "P", "Ga", "Ga", "Ga", "Ga", "Ga", "P", "P", "P", "P", "P", "In", "In", "In", "In", "In", "P", "P", "P", "P", "P", "Ga", "Ga", "Ga", "Ni", "Ga", "Ni", "Ga", "Ni", "Ni", "Ni", "Ni", "Ni", "Ni", "Ni", "Ni", "Ni", "Ni", "Ni", "P", "P", "P", "P", "P", "Ni", "Ni", "Ni", "Ni", "Ni", "Ni", "Ni", "Ni", "Ni", "Ni", "Ni", "Ni", "Ni", "Ni", "Ni", "Ni", "Ni", "Ni", "Ni", "Ni", "Ni", "Ni", "Ni", "Ni", "Ni", "Ni", "Ni", "Ni", "Ni", "Ni", "Ni", "Ni", "Ni", "Ni", "Ni", "Ni", "Ni", "Ni", "Ni", "Ni", "Ni", "Ni", "Ni", "Ni", "Ni", "Ni", "Ni", "Ni", "Ni", "Ni", "Ni", "Ni", "Ni", "Ni", "Ni", "Ni", "Ni", "Ni", "Ni", "Ni"], "cartesian_positions_angstrom": [[2.591, 6.031, -14.425], [-4.132, 6.042, -14.412], [-3.601, 8.465, -14.41], [3.041, 8.457, -14.419], [-0.489, 2.792, -14.385], [-6.573, 5.202, -14.345], [-3.12, 10.836, -14.353], [-1.762, 6.849, -14.379], [-1.287, 9.276, -14.376], [-2.321, 4.429, -14.372], [0.132, 5.23, -14.318], [-4.718, 3.663, -14.302], [-2.847, 2.055, -14.308], [0.681, 7.631, -14.28], [-6.017, 7.626, -14.192], [-0.046, 9.017, -12.673], [0.24, 3.804, -12.648], [-0.517, 6.532, -12.568], [-4.022, 7.427, -12.575], [3.714, 7.603, -12.52], [-3.905, 3.945, -12.294], [-5.197, 5.649, -12.277], [1.647, 6.404, -12.279], [-2.6, 5.726, -12.243], [-6.122, 3.382, -12.13], [2.011, 8.879, -12.192], [-1.813, 3.285, -12.16], [-4.018, 9.558, -12.058], [0.367, 1.693, -12.075], [-1.955, 8.156, -12.006], [-5.922, 7.98, -11.66], [-0.211, 5.081, -10.946], [-3.958, 2.239, -10.921], [-2.28, 9.834, -9.998], [-6.03, 6.061, -9.905], [-1.639, 2.036, -9.922], [2.151, 5.758, -9.857], [-2.161, 6.507, -9.854], [-3.987, 2.039, -8.538], [-0.029, 5.962, -8.464], [-4.057, 6.033, -8.282], [-4.007, 10.022, -8.188], [0.098, 1.991, -8.18], [-3.987, 3.957, -7.106], [-4.014, 7.99, -6.932], [0.003, 0.004, -6.901], [-0.032, 4.056, -7.004], [0.016, 8.043, -7.19], [-5.955, 3.996, -5.705], [1.969, 4.016, -5.689], [1.95, 8.005, -5.725], [-2.028, 3.999, -5.72], [-1.95, 8.005, -5.741], [-2.001, 10.005, -4.164], [-6.003, 6.003, -4.164], [2.001, 6.003, -4.164], [-2.001, 2.001, -4.164], [-2.001, 6.003, -4.164], [0.0, 10.005, -2.616], [-4.002, 6.003, -2.616], [-4.002, 10.005, -2.616], [0.0, 2.001, -2.616], [0.0, 6.003, -2.616], [-4.002, 4.002, -1.308], [-4.002, 8.004, -1.308], [0.0, 0.0, -1.308], [0.0, 4.002, -1.308], [0.0, 8.004, -1.308], [-6.003, 4.002, 0.0], [2.001, 4.002, 0.0], [2.001, 8.004, 0.0], [-2.001, 4.002, 0.0], [-2.001, 8.004, 0.0], [-2.001, 10.005, 1.549], [-6.003, 6.003, 1.549], [2.001, 6.003, 1.549], [-2.001, 2.001, 1.549], [-2.001, 6.003, 1.549], [0.0, 10.005, 3.098], [-4.002, 6.003, 3.098], [-4.002, 10.005, 3.098], [0.0, 2.001, 3.098], [0.0, 6.003, 3.098], [-4.002, 4.002, 4.406], [-4.002, 8.004, 4.406], [0.0, 0.0, 4.406], [0.0, 4.002, 4.406], [0.0, 8.004, 4.406], [-6.012, 3.934, 5.694], [2.004, 4.04, 5.709], [2.002, 7.948, 5.712], [-1.999, 4.06, 5.704], [-2.001, 8.003, 5.736], [-5.988, 5.975, 7.134], [-2.039, 2.007, 7.134], [-2.067, 9.984, 7.324], [-1.97, 6.026, 7.328], [1.978, 5.99, 7.352], [-3.971, 2.058, 8.785], [0.006, 2.01, 8.726], [-4.068, 5.897, 8.802], [-4.038, 9.962, 8.913], [-0.003, 5.941, 8.917], [0.217, 8.071, 9.982], [-4.404, 7.825, 10.1], [-3.718, 3.99, 10.189], [-1.876, 2.082, 10.147], [-0.084, 0.162, 10.202], [-6.284, 6.04, 10.322], [0.017, 3.822, 10.384], [-4.192, 10.011, 11.235], [0.167, 5.992, 11.353], [1.934, 7.993, 11.585], [-1.876, 3.999, 11.894], [2.023, 4.091, 11.865], [-6.525, 3.959, 12.029], [-0.229, 1.876, 12.078], [-4.384, 2.809, 12.191], [-3.973, 5.294, 12.201], [-0.783, 8.202, 12.142], [-3.316, 7.765, 12.207], [-1.797, 6.184, 12.343], [-2.32, 9.752, 12.373], [-2.476, 1.908, 12.388], [-6.008, 6.04, 12.49], [2.054, 6.127, 12.55], [-4.118, 9.935, 13.88], [-0.382, 6.755, 14.14], [0.185, 9.227, 14.167], [-3.302, 3.643, 14.201], [-0.945, 4.403, 14.192], [-4.742, 7.51, 14.176], [-7.653, 4.388, 14.19], [0.881, 2.786, 14.204], [2.012, 7.591, 14.168], [-1.756, 10.801, 14.248], [-2.812, 6.035, 14.249], [-5.225, 5.112, 14.281], [-2.192, 8.41, 14.257], [1.424, 5.108, 14.272], [-1.446, 2.012, 14.261], [-1.25, 9.427, 16.212], [-1.789, 7.014, 16.21], [-2.34, 4.622, 16.214], [-2.871, 2.22, 16.216], [-3.181, 10.99, 16.15], [-3.695, 8.594, 16.136], [-4.237, 6.198, 16.227], [-4.738, 3.797, 16.239], [-1.013, 0.61, 16.21], [2.478, 6.205, 16.167], [-6.083, 7.784, 16.222], [-6.633, 5.395, 16.231], [0.597, 7.814, 16.162], [0.053, 5.41, 16.213], [-0.477, 3.026, 16.232], [-2.695, 9.633, 18.15], [-3.218, 7.241, 18.174], [-3.755, 4.848, 18.207], [-4.289, 2.443, 18.209], [3.44, 7.229, 18.174], [-5.081, 8.832, 18.18], [-5.629, 6.431, 18.229], [-6.169, 4.029, 18.194], [1.576, 8.844, 18.192], [1.061, 6.446, 18.17], [0.525, 4.05, 18.21], [-0.038, 1.648, 18.204], [-0.804, 8.046, 18.172], [-1.353, 5.64, 18.201], [-1.898, 3.245, 18.222], [-4.102, 9.873, 20.164], [-4.624, 7.47, 20.204], [-5.172, 5.073, 20.232], [-1.714, 10.675, 20.173], [2.035, 7.478, 20.196], [1.52, 5.086, 20.189], [0.966, 2.672, 20.19], [-7.603, 4.271, 20.155], [0.165, 9.091, 20.187], [-0.345, 6.683, 20.15], [-0.888, 4.278, 20.181], [-1.456, 1.875, 20.211], [-2.216, 8.28, 20.137], [-2.775, 5.886, 20.188], [-3.322, 3.482, 20.194]]}}, {"contact_face": "(100)", "contact_strains_percent": [0.9, 0.9], "area_angstrom2": 80.1, "formula": "Ga20In20Ni99P46", "electron_barrier_eV": 0.74, "hole_barrier_eV": 1.0, "interface_energy_J_per_m2": -0.06, "rough_electron_barriers_at_the_semiconductors_upper_and_lower_faces_from_the_field_in_its_middle_eV": [0.4, 1.07], "depth_of_the_deepest_atom_whose_bonding_differs_from_the_bulks_angstrom": 4.2, "k_mesh": [4, 4, 1], "largest_force_eV_per_angstrom": 0.052, "relaxation_settled": true, "thickest_mixed_layer_angstrom": 2.3, "contact_atoms": 99, "contact_atoms_over_3.6_angstrom_from_the_semiconductors": 42, "structure_from_the_learned_potential": {"lattice_angstrom": [[4.002, 8.004, 0.0], [-8.004, 4.002, 0.0], [2.095, 0.934, 36.052]], "species": ["Ni", "Ni", "Ni", "Ni", "Ni", "Ni", "Ni", "Ni", "Ni", "Ni", "Ni", "Ni", "Ni", "P", "P", "P", "Ni", "Ni", "Ni", "P", "Ni", "P", "Ni", "Ni", "Ni", "Ni", "Ni", "Ni", "Ni", "Ni", "P", "In", "In", "In", "In", "In", "P", "P", "P", "P", "P", "Ga", "Ga", "Ga", "Ga", "Ga", "P", "P", "P", "P", "P", "In", "In", "In", "In", "In", "P", "P", "P", "P", "P", "Ga", "Ga", "Ga", "Ga", "Ga", "P", "P", "P", "P", "P", "In", "In", "In", "In", "In", "P", "P", "P", "P", "P", "Ga", "Ga", "Ga", "Ga", "Ga", "P", "P", "P", "P", "P", "In", "In", "In", "In", "In", "P", "P", "P", "P", "P", "Ga", "Ga", "Ni", "Ni", "Ni", "Ni", "Ni", "Ga", "Ni", "Ga", "Ga", "Ni", "Ni", "Ni", "P", "P", "P", "P", "P", "Ni", "Ni", "Ni", "Ni", "Ni", "Ni", "Ni", "Ni", "Ni", "Ni", "Ni", "Ni", "Ni", "Ni", "Ni", "Ni", "Ni", "Ni", "Ni", "Ni", "Ni", "Ni", "Ni", "Ni", "Ni", "Ni", "Ni", "Ni", "Ni", "Ni", "Ni", "Ni", "Ni", "Ni", "Ni", "Ni", "Ni", "Ni", "Ni", "Ni", "Ni", "Ni", "Ni", "Ni", "Ni", "Ni", "Ni", "Ni", "Ni", "Ni", "Ni", "Ni", "Ni", "Ni", "Ni", "Ni", "Ni", "Ni", "Ni", "Ni", "Ni", "Ni", "Ni", "Ni", "Ni"], "cartesian_positions_angstrom": [[-4.217, 2.839, -14.419], [-4.986, 7.745, -14.317], [0.618, 3.416, -14.344], [2.492, 8.664, -14.278], [-7.076, 5.07, -14.284], [-2.657, 10.692, -14.258], [2.924, 6.23, -14.212], [-1.756, 3.037, -14.238], [0.096, 8.416, -14.095], [0.53, 5.798, -14.121], [-2.4, 5.267, -14.076], [-4.743, 5.224, -14.137], [-2.662, 8.292, -14.044], [-1.216, 6.85, -13.535], [-4.072, 11.764, -12.874], [-3.936, 3.752, -12.543], [-1.23, 9.862, -12.44], [-2.798, 1.859, -12.389], [-6.045, 6.561, -12.376], [-4.202, 7.79, -12.316], [-0.446, 1.841, -12.27], [0.22, 3.926, -12.318], [2.036, 5.026, -12.231], [1.91, 7.421, -12.13], [-3.603, 9.851, -12.016], [-6.085, 4.149, -11.989], [-1.858, 4.086, -11.815], [-3.748, 5.742, -11.799], [-0.233, 6.053, -11.72], [-2.128, 7.699, -11.638], [0.004, 8.283, -11.604], [-2.009, 10.305, -9.975], [-1.945, 2.248, -9.957], [-6.016, 5.693, -9.954], [2.058, 6.081, -9.921], [-2.036, 5.781, -9.81], [-3.996, 2.044, -8.391], [0.014, 1.992, -8.339], [-3.975, 10.03, -8.326], [0.036, 5.986, -8.324], [-4.06, 5.98, -8.296], [-4.004, 3.984, -6.995], [-3.993, 8.008, -7.027], [-0.022, 0.009, -7.001], [0.034, 3.996, -7.012], [-0.009, 8.03, -7.067], [-6.015, 3.998, -5.706], [2.022, 4.002, -5.707], [1.977, 8.01, -5.72], [-1.984, 3.997, -5.715], [-1.991, 8.007, -5.729], [-2.001, 10.005, -4.164], [-6.003, 6.003, -4.164], [2.001, 6.003, -4.164], [-2.001, 2.001, -4.164], [-2.001, 6.003, -4.164], [0.0, 10.005, -2.616], [-4.002, 6.003, -2.616], [-4.002, 10.005, -2.616], [0.0, 2.001, -2.616], [0.0, 6.003, -2.616], [-4.002, 4.002, -1.308], [-4.002, 8.004, -1.308], [0.0, 0.0, -1.308], [0.0, 4.002, -1.308], [0.0, 8.004, -1.308], [-6.003, 4.002, 0.0], [2.001, 4.002, 0.0], [2.001, 8.004, 0.0], [-2.001, 4.002, 0.0], [-2.001, 8.004, 0.0], [-2.001, 10.005, 1.549], [-6.003, 6.003, 1.549], [2.001, 6.003, 1.549], [-2.001, 2.001, 1.549], [-2.001, 6.003, 1.549], [0.0, 10.005, 3.098], [-4.002, 6.003, 3.098], [-4.002, 10.005, 3.098], [0.0, 2.001, 3.098], [0.0, 6.003, 3.098], [-4.002, 4.002, 4.406], [-4.002, 8.004, 4.406], [0.0, 0.0, 4.406], [0.0, 4.002, 4.406], [0.0, 8.004, 4.406], [-6.006, 4.029, 5.688], [2.005, 4.031, 5.73], [2.006, 7.977, 5.718], [-1.992, 3.959, 5.768], [-2.011, 8.02, 5.697], [-1.946, 6.042, 7.223], [-2.125, 10.039, 7.222], [2.074, 6.014, 7.307], [-6.074, 6.017, 7.248], [-2.02, 1.906, 7.342], [-0.156, 9.776, 8.819], [-4.11, 6.202, 8.864], [0.049, 1.61, 8.915], [0.057, 5.919, 9.053], [-3.772, 10.001, 9.232], [-3.624, 3.877, 9.586], [-0.626, 3.739, 9.629], [-2.085, 5.769, 9.825], [2.138, 6.134, 9.884], [-3.494, 7.979, 10.062], [-1.834, 10.108, 10.502], [0.637, 2.178, 11.046], [-7.383, 3.855, 11.038], [-4.467, 5.744, 11.081], [-5.533, 7.979, 11.204], [0.01, 8.76, 11.293], [-0.009, 6.292, 11.284], [-1.659, 1.134, 11.466], [-2.15, 3.781, 11.511], [2.309, 6.89, 11.9], [-4.573, 3.545, 11.877], [-2.356, 6.105, 11.942], [-2.839, 8.804, 11.977], [0.097, 4.017, 12.103], [-6.05, 4.624, 13.067], [-3.917, 7.287, 13.117], [-1.388, 7.641, 13.147], [-3.25, 2.333, 13.174], [-1.715, 10.162, 13.152], [1.352, 5.43, 13.259], [-6.333, 6.972, 13.236], [1.032, 7.906, 13.279], [-0.429, 0.17, 13.26], [-4.249, 9.781, 13.244], [-0.833, 2.563, 13.324], [-3.574, 4.86, 13.321], [-1.119, 5.162, 13.43], [-4.978, 5.922, 14.987], [-5.258, 8.352, 14.983], [-2.215, 3.713, 15.028], [-2.525, 6.268, 15.036], [-2.8, 8.703, 14.937], [-3.088, 11.161, 14.971], [0.596, 1.563, 14.993], [0.293, 4.028, 15.034], [-0.035, 6.572, 15.022], [-0.356, 9.016, 14.964], [-4.67, 3.45, 14.968], [2.433, 6.824, 15.016], [-1.907, 1.262, 15.016], [-3.885, 7.322, 16.692], [-4.181, 9.76, 16.677], [-1.112, 5.147, 16.672], [-1.418, 7.638, 16.685], [-1.736, 10.064, 16.684], [-6.035, 4.51, 16.687], [-6.341, 6.98, 16.696], [1.356, 5.458, 16.686], [1.026, 7.918, 16.704], [-3.294, 2.349, 16.699], [-3.581, 4.83, 16.681], [-0.505, 0.198, 16.694], [-0.818, 2.65, 16.693], [-2.788, 8.687, 18.397], [-3.124, 11.142, 18.386], [-0.032, 6.55, 18.41], [-0.348, 8.966, 18.438], [-4.647, 3.432, 18.389], [-4.961, 5.912, 18.357], [-5.274, 8.398, 18.382], [2.401, 6.848, 18.414], [-1.908, 1.261, 18.423], [-2.198, 3.732, 18.371], [-2.479, 6.232, 18.357], [0.565, 1.579, 18.369], [0.27, 4.071, 18.357], [-1.723, 10.084, 20.086], [-6.031, 4.535, 20.04], [1.002, 7.892, 20.261], [-3.283, 2.346, 20.116], [-3.57, 4.87, 20.028], [-3.877, 7.288, 20.033], [-4.194, 9.782, 20.058], [-0.498, 0.199, 20.126], [-0.788, 2.641, 20.046], [-1.108, 5.133, 20.015], [-1.44, 7.572, 20.17], [-6.361, 6.985, 20.023], [1.319, 5.457, 20.115]]}, "structure_relaxed_in_r2scan": {"lattice_angstrom": [[4.002, 8.004, 0.0], [-8.004, 4.002, 0.0], [2.109, 0.935, 36.133]], "species": ["Ni", "Ni", "Ni", "Ni", "Ni", "Ni", "Ni", "Ni", "Ni", "Ni", "Ni", "Ni", "Ni", "P", "P", "P", "Ni", "Ni", "Ni", "P", "Ni", "P", "Ni", "Ni", "Ni", "Ni", "Ni", "Ni", "Ni", "Ni", "P", "In", "In", "In", "In", "In", "P", "P", "P", "P", "P", "Ga", "Ga", "Ga", "Ga", "Ga", "P", "P", "P", "P", "P", "In", "In", "In", "In", "In", "P", "P", "P", "P", "P", "Ga", "Ga", "Ga", "Ga", "Ga", "P", "P", "P", "P", "P", "In", "In", "In", "In", "In", "P", "P", "P", "P", "P", "Ga", "Ga", "Ga", "Ga", "Ga", "P", "P", "P", "P", "P", "In", "In", "In", "In", "In", "P", "P", "P", "P", "P", "Ga", "Ga", "Ni", "Ni", "Ni", "Ni", "Ni", "Ga", "Ni", "Ga", "Ga", "Ni", "Ni", "Ni", "P", "P", "P", "P", "P", "Ni", "Ni", "Ni", "Ni", "Ni", "Ni", "Ni", "Ni", "Ni", "Ni", "Ni", "Ni", "Ni", "Ni", "Ni", "Ni", "Ni", "Ni", "Ni", "Ni", "Ni", "Ni", "Ni", "Ni", "Ni", "Ni", "Ni", "Ni", "Ni", "Ni", "Ni", "Ni", "Ni", "Ni", "Ni", "Ni", "Ni", "Ni", "Ni", "Ni", "Ni", "Ni", "Ni", "Ni", "Ni", "Ni", "Ni", "Ni", "Ni", "Ni", "Ni", "Ni", "Ni", "Ni", "Ni", "Ni", "Ni", "Ni", "Ni", "Ni", "Ni", "Ni", "Ni", "Ni", "Ni"], "cartesian_positions_angstrom": [[-4.24, 2.85, -14.421], [-5.0, 7.747, -14.313], [0.605, 3.421, -14.312], [2.485, 8.662, -14.285], [-7.076, 5.062, -14.288], [-2.683, 10.677, -14.272], [2.909, 6.233, -14.22], [-1.778, 3.028, -14.269], [0.078, 8.415, -14.13], [0.513, 5.814, -14.144], [-2.388, 5.275, -14.096], [-4.738, 5.25, -14.172], [-2.665, 8.27, -14.049], [-1.224, 6.85, -13.486], [-4.069, 11.78, -12.824], [-3.915, 3.729, -12.518], [-1.227, 9.864, -12.459], [-2.796, 1.844, -12.397], [-6.04, 6.56, -12.38], [-4.211, 7.794, -12.28], [-0.452, 1.865, -12.306], [0.24, 3.93, -12.245], [2.031, 5.04, -12.233], [1.922, 7.424, -12.108], [-3.595, 9.852, -12.033], [-6.054, 4.161, -12.023], [-1.848, 4.067, -11.813], [-3.72, 5.742, -11.852], [-0.234, 6.055, -11.711], [-2.14, 7.743, -11.588], [-0.001, 8.273, -11.635], [-2.012, 10.256, -9.984], [-1.944, 2.23, -9.966], [-5.989, 5.686, -9.956], [2.062, 6.07, -9.903], [-2.046, 5.786, -9.803], [-3.994, 2.044, -8.391], [0.024, 1.988, -8.352], [-3.967, 10.024, -8.313], [0.028, 5.984, -8.313], [-4.054, 5.984, -8.274], [-4.006, 3.983, -6.995], [-3.996, 8.007, -7.018], [-0.022, 0.01, -7.006], [0.034, 3.989, -7.017], [-0.003, 8.029, -7.069], [-6.017, 3.999, -5.699], [2.017, 4.002, -5.7], [1.98, 8.012, -5.715], [-1.984, 3.998, -5.711], [-1.989, 8.008, -5.724], [-2.001, 10.005, -4.164], [-6.003, 6.003, -4.164], [2.001, 6.003, -4.164], [-2.001, 2.001, -4.164], [-2.001, 6.003, -4.164], [0.0, 10.005, -2.616], [-4.002, 6.003, -2.616], [-4.002, 10.005, -2.616], [0.0, 2.001, -2.616], [0.0, 6.003, -2.616], [-4.002, 4.002, -1.308], [-4.002, 8.004, -1.308], [0.0, 0.0, -1.308], [0.0, 4.002, -1.308], [0.0, 8.004, -1.308], [-6.003, 4.002, 0.0], [2.001, 4.002, 0.0], [2.001, 8.004, 0.0], [-2.001, 4.002, 0.0], [-2.001, 8.004, 0.0], [-2.001, 10.005, 1.549], [-6.003, 6.003, 1.549], [2.001, 6.003, 1.549], [-2.001, 2.001, 1.549], [-2.001, 6.003, 1.549], [0.0, 10.005, 3.098], [-4.002, 6.003, 3.098], [-4.002, 10.005, 3.098], [0.0, 2.001, 3.098], [0.0, 6.003, 3.098], [-4.002, 4.002, 4.406], [-4.002, 8.004, 4.406], [0.0, 0.0, 4.406], [0.0, 4.002, 4.406], [0.0, 8.004, 4.406], [-6.005, 4.025, 5.687], [2.006, 4.026, 5.721], [2.004, 7.979, 5.708], [-1.994, 3.954, 5.772], [-2.011, 8.019, 5.692], [-1.92, 6.043, 7.221], [-2.103, 10.031, 7.211], [2.047, 6.014, 7.29], [-6.076, 6.016, 7.24], [-2.011, 1.89, 7.346], [-0.143, 9.792, 8.825], [-4.1, 6.213, 8.84], [0.039, 1.642, 8.896], [0.052, 5.952, 9.035], [-3.765, 10.026, 9.18], [-3.592, 3.887, 9.586], [-0.625, 3.773, 9.589], [-2.117, 5.779, 9.813], [2.158, 6.051, 9.852], [-3.538, 8.003, 10.023], [-1.878, 10.094, 10.49], [0.654, 2.21, 11.004], [-7.375, 3.886, 11.008], [-4.458, 5.764, 11.05], [-5.536, 7.972, 11.203], [0.022, 8.785, 11.243], [0.018, 6.335, 11.265], [-1.637, 1.141, 11.451], [-2.118, 3.768, 11.502], [2.294, 6.904, 11.849], [-4.566, 3.554, 11.866], [-2.368, 6.095, 11.932], [-2.853, 8.792, 11.953], [0.103, 4.02, 12.09], [-6.06, 4.622, 13.073], [-3.918, 7.288, 13.12], [-1.388, 7.641, 13.111], [-3.24, 2.34, 13.189], [-1.706, 10.155, 13.126], [1.35, 5.437, 13.238], [-6.335, 6.96, 13.238], [1.035, 7.922, 13.263], [-0.428, 0.194, 13.258], [-4.256, 9.798, 13.21], [-0.833, 2.564, 13.334], [-3.578, 4.852, 13.318], [-1.117, 5.162, 13.408], [-4.972, 5.926, 14.995], [-5.266, 8.363, 14.982], [-2.206, 3.719, 15.025], [-2.519, 6.262, 15.032], [-2.796, 8.706, 14.948], [-3.094, 11.157, 14.97], [0.592, 1.57, 15.001], [0.292, 4.033, 15.04], [-0.034, 6.572, 15.019], [-0.35, 9.01, 14.973], [-4.676, 3.445, 14.979], [2.428, 6.827, 15.014], [-1.902, 1.259, 15.021], [-3.892, 7.315, 16.701], [-4.185, 9.76, 16.681], [-1.111, 5.15, 16.681], [-1.413, 7.638, 16.706], [-1.739, 10.064, 16.703], [-6.032, 4.512, 16.696], [-6.34, 6.976, 16.712], [1.358, 5.458, 16.702], [1.028, 7.915, 16.732], [-3.284, 2.349, 16.71], [-3.579, 4.834, 16.69], [-0.498, 0.203, 16.712], [-0.817, 2.65, 16.712], [-2.798, 8.687, 18.42], [-3.121, 11.145, 18.42], [-0.032, 6.541, 18.444], [-0.35, 8.975, 18.471], [-4.645, 3.438, 18.423], [-4.962, 5.909, 18.405], [-5.276, 8.39, 18.418], [2.407, 6.843, 18.447], [-1.894, 1.265, 18.462], [-2.202, 3.739, 18.404], [-2.484, 6.232, 18.403], [0.579, 1.586, 18.416], [0.269, 4.068, 18.398], [-1.723, 10.075, 20.147], [-6.022, 4.529, 20.111], [1.0, 7.887, 20.3], [-3.283, 2.354, 20.158], [-3.564, 4.877, 20.097], [-3.891, 7.301, 20.093], [-4.193, 9.774, 20.117], [-0.487, 0.199, 20.174], [-0.796, 2.649, 20.103], [-1.104, 5.135, 20.073], [-1.449, 7.576, 20.211], [-6.356, 6.983, 20.097], [1.331, 5.449, 20.174]]}}, {"contact_face": "(100)", "contact_strains_percent": [2.9, 2.9], "area_angstrom2": 64.1, "formula": "Ga16In16Ni79P38", "electron_barrier_eV": 0.76, "hole_barrier_eV": 0.97, "interface_energy_J_per_m2": -0.1, "rough_electron_barriers_at_the_semiconductors_upper_and_lower_faces_from_the_field_in_its_middle_eV": [0.51, 1.02], "k_mesh": [4, 4, 1], "largest_force_eV_per_angstrom": 0.068, "relaxation_settled": true, "thickest_mixed_layer_angstrom": 2.6, "contact_atoms": 79, "contact_atoms_over_3.6_angstrom_from_the_semiconductors": 33, "structure_from_the_learned_potential": {"lattice_angstrom": [[8.004, 0.0, 0.0], [0.0, 8.004, 0.0], [2.465, -3.493, 36.664]], "species": ["Ni", "Ni", "Ni", "Ni", "Ni", "Ni", "Ni", "Ni", "Ni", "Ni", "Ni", "Ni", "Ni", "Ni", "Ni", "Ni", "Ni", "Ni", "Ni", "Ni", "P", "P", "P", "P", "Ni", "Ni", "Ni", "P", "Ni", "Ni", "Ni", "Ni", "Ni", "Ni", "P", "In", "In", "In", "In", "P", "P", "P", "P", "Ga", "Ga", "Ga", "Ga", "P", "P", "P", "P", "In", "In", "In", "In", "P", "P", "P", "P", "Ga", "Ga", "Ga", "Ga", "P", "P", "P", "P", "In", "In", "In", "In", "P", "P", "P", "P", "Ga", "Ga", "Ga", "Ga", "P", "P", "P", "P", "In", "In", "In", "In", "P", "P", "P", "P", "Ni", "Ga", "Ga", "Ga", "Ga", "Ni", "Ni", "Ni", "Ni", "Ni", "P", "Ni", "Ni", "Ni", "Ni", "P", "P", "P", "Ni", "Ni", "Ni", "Ni", "Ni", "Ni", "Ni", "Ni", "Ni", "Ni", "Ni", "Ni", "Ni", "Ni", "Ni", "Ni", "Ni", "Ni", "Ni", "Ni", "Ni", "Ni", "Ni", "Ni", "Ni", "Ni", "Ni", "Ni", "Ni", "Ni", "Ni", "Ni", "Ni", "Ni", "Ni", "Ni", "Ni", "Ni", "Ni", "Ni"], "cartesian_positions_angstrom": [[4.917, 3.931, -16.046], [4.056, 6.395, -16.044], [5.734, 1.597, -16.009], [3.307, 0.765, -16.021], [2.491, 3.154, -16.01], [6.594, 7.222, -15.981], [0.943, -0.015, -15.977], [0.141, 2.408, -15.949], [7.413, 4.776, -15.887], [1.71, 5.598, -15.918], [5.654, 5.583, -14.524], [7.284, 0.871, -14.356], [4.13, 2.34, -14.353], [3.354, 4.655, -14.324], [4.958, 7.95, -14.294], [1.724, 1.516, -14.251], [1.03, 3.924, -14.175], [2.582, 7.207, -14.226], [6.413, 3.164, -14.118], [0.262, 6.719, -13.979], [7.367, 4.942, -13.385], [4.128, 6.22, -13.106], [3.427, 0.903, -12.924], [4.817, 3.255, -12.506], [0.179, 2.263, -12.494], [1.97, 5.565, -12.427], [2.623, 3.004, -12.369], [7.653, 0.148, -12.346], [5.712, 1.265, -12.312], [6.211, 6.574, -12.309], [1.708, 0.165, -11.864], [6.644, 4.0, -11.564], [4.079, 7.522, -11.383], [4.192, 4.94, -11.385], [0.928, 3.992, -11.312], [1.974, 6.403, -9.96], [1.993, 1.837, -9.932], [6.011, 2.019, -9.892], [6.087, 5.913, -9.839], [3.985, 5.995, -8.376], [3.99, 2.001, -8.349], [0.005, 1.97, -8.312], [0.063, 6.057, -8.298], [-0.006, 0.017, -6.972], [0.025, 4.0, -7.045], [4.009, 8.003, -7.039], [3.988, 4.001, -7.032], [5.989, -0.001, -5.706], [6.01, 4.006, -5.74], [2.018, 8.003, -5.707], [2.003, 3.999, -5.712], [6.003, 6.003, -4.164], [6.003, 2.001, -4.164], [2.001, 6.003, -4.164], [2.001, 2.001, -4.164], [8.004, 6.003, -2.616], [0.0, 2.001, -2.616], [4.002, 6.003, -2.616], [4.002, 2.001, -2.616], [0.0, 0.0, -1.308], [0.0, 4.002, -1.308], [4.002, 8.004, -1.308], [4.002, 4.002, -1.308], [6.003, 0.0, 0.0], [6.003, 4.002, 0.0], [2.001, 8.004, 0.0], [2.001, 4.002, 0.0], [6.003, 6.003, 1.549], [6.003, 2.001, 1.549], [2.001, 6.003, 1.549], [2.001, 2.001, 1.549], [8.004, 6.003, 3.098], [0.0, 2.001, 3.098], [4.002, 6.003, 3.098], [4.002, 2.001, 3.098], [0.0, 0.0, 4.406], [0.0, 4.002, 4.406], [4.002, 8.004, 4.406], [4.002, 4.002, 4.406], [6.008, -0.102, 5.713], [6.002, 4.083, 5.728], [1.998, 8.0, 5.739], [2.002, 3.988, 5.707], [5.962, 1.981, 7.076], [2.07, 2.011, 7.266], [1.965, 5.973, 7.269], [6.061, 6.009, 7.451], [7.949, 2.048, 8.602], [4.09, 1.973, 8.751], [3.852, 5.965, 9.087], [0.492, 6.185, 9.442], [6.228, 6.042, 10.0], [7.318, 3.717, 10.065], [7.689, 0.328, 10.168], [4.287, 0.072, 10.184], [4.358, 3.903, 10.131], [2.325, 6.578, 10.716], [0.285, 5.299, 11.503], [5.999, 0.164, 11.793], [5.922, 4.118, 11.893], [7.576, 2.129, 12.001], [1.689, 1.951, 12.147], [3.363, 3.313, 12.189], [0.9, 7.886, 12.244], [4.287, 6.119, 12.22], [3.465, 0.652, 12.327], [5.295, 2.094, 12.475], [6.555, 6.248, 12.501], [2.175, 5.338, 12.596], [1.074, 3.629, 13.617], [0.226, 6.074, 13.901], [7.355, 0.494, 14.009], [2.607, 6.929, 13.988], [5.016, 7.689, 14.07], [6.548, 2.907, 14.092], [1.791, 1.274, 14.171], [5.776, 5.258, 14.182], [3.458, 4.551, 14.206], [4.165, 2.096, 14.269], [0.176, 2.113, 15.695], [7.468, 4.471, 15.695], [0.965, 7.66, 15.707], [1.748, 5.299, 15.705], [6.641, 6.897, 15.738], [2.508, 2.941, 15.743], [5.832, 1.256, 15.775], [3.384, 0.44, 15.775], [4.193, 6.137, 15.792], [5.021, 3.684, 15.832], [1.772, 1.296, 17.366], [7.422, 0.493, 17.409], [5.008, 7.693, 17.401], [2.561, 6.891, 17.39], [0.979, 3.695, 17.414], [6.63, 2.876, 17.414], [4.165, 2.077, 17.368], [0.203, 6.085, 17.4], [5.829, 5.289, 17.375], [3.362, 4.498, 17.368], [0.228, 2.091, 19.096], [5.766, 1.286, 19.034], [3.382, 0.499, 19.031], [1.02, 7.713, 19.049], [7.4, 4.485, 19.052], [4.957, 3.683, 18.995], [2.604, 2.878, 19.046], [6.592, 6.876, 19.017], [4.182, 6.084, 19.006], [1.805, 5.307, 19.047]]}, "structure_relaxed_in_r2scan": {"lattice_angstrom": [[8.004, 0.0, 0.0], [0.0, 8.004, 0.0], [2.472, -3.487, 36.802]], "species": ["Ni", "Ni", "Ni", "Ni", "Ni", "Ni", "Ni", "Ni", "Ni", "Ni", "Ni", "Ni", "Ni", "Ni", "Ni", "Ni", "Ni", "Ni", "Ni", "Ni", "P", "P", "P", "P", "Ni", "Ni", "Ni", "P", "Ni", "Ni", "Ni", "Ni", "Ni", "Ni", "P", "In", "In", "In", "In", "P", "P", "P", "P", "Ga", "Ga", "Ga", "Ga", "P", "P", "P", "P", "In", "In", "In", "In", "P", "P", "P", "P", "Ga", "Ga", "Ga", "Ga", "P", "P", "P", "P", "In", "In", "In", "In", "P", "P", "P", "P", "Ga", "Ga", "Ga", "Ga", "P", "P", "P", "P", "In", "In", "In", "In", "P", "P", "P", "P", "Ni", "Ga", "Ga", "Ga", "Ga", "Ni", "Ni", "Ni", "Ni", "Ni", "P", "Ni", "Ni", "Ni", "Ni", "P", "P", "P", "Ni", "Ni", "Ni", "Ni", "Ni", "Ni", "Ni", "Ni", "Ni", "Ni", "Ni", "Ni", "Ni", "Ni", "Ni", "Ni", "Ni", "Ni", "Ni", "Ni", "Ni", "Ni", "Ni", "Ni", "Ni", "Ni", "Ni", "Ni", "Ni", "Ni", "Ni", "Ni", "Ni", "Ni", "Ni", "Ni", "Ni", "Ni", "Ni", "Ni"], "cartesian_positions_angstrom": [[4.92, 3.947, -16.073], [4.088, 6.405, -16.078], [5.735, 1.609, -16.03], [3.301, 0.765, -16.054], [2.492, 3.154, -16.049], [6.582, 7.227, -16.026], [0.933, -0.013, -16.008], [0.138, 2.406, -15.984], [7.396, 4.765, -15.964], [1.708, 5.597, -15.968], [5.685, 5.57, -14.519], [7.291, 0.862, -14.359], [4.11, 2.37, -14.374], [3.319, 4.677, -14.37], [4.962, 7.962, -14.329], [1.716, 1.528, -14.287], [1.032, 3.919, -14.197], [2.571, 7.223, -14.245], [6.43, 3.159, -14.111], [0.23, 6.683, -14.034], [7.377, 4.917, -13.333], [4.135, 6.216, -13.141], [3.482, 0.913, -12.91], [4.854, 3.159, -12.473], [0.186, 2.218, -12.479], [1.978, 5.578, -12.441], [2.632, 2.997, -12.365], [7.689, 0.096, -12.334], [5.738, 1.188, -12.287], [6.22, 6.558, -12.308], [1.737, 0.202, -11.874], [6.649, 3.972, -11.527], [4.085, 7.47, -11.378], [4.192, 4.895, -11.443], [0.935, 3.993, -11.34], [1.984, 6.425, -9.971], [1.981, 1.839, -9.93], [6.007, 2.001, -9.881], [6.047, 5.893, -9.834], [3.969, 6.017, -8.341], [3.979, 2.015, -8.342], [0.006, 1.969, -8.308], [0.052, 6.061, -8.324], [-0.009, 0.01, -6.976], [0.016, 4.01, -7.054], [4.001, 8.017, -7.027], [3.98, 4.009, -7.025], [5.988, 0.002, -5.697], [6.007, 4.009, -5.733], [2.008, 8.006, -5.697], [1.992, 4.003, -5.707], [6.003, 6.003, -4.164], [6.003, 2.001, -4.164], [2.001, 6.003, -4.164], [2.001, 2.001, -4.164], [8.004, 6.003, -2.616], [0.0, 2.001, -2.616], [4.002, 6.003, -2.616], [4.002, 2.001, -2.616], [0.0, 0.0, -1.308], [0.0, 4.002, -1.308], [4.002, 8.004, -1.308], [4.002, 4.002, -1.308], [6.003, 0.0, 0.0], [6.003, 4.002, 0.0], [2.001, 8.004, 0.0], [2.001, 4.002, 0.0], [6.003, 6.003, 1.549], [6.003, 2.001, 1.549], [2.001, 6.003, 1.549], [2.001, 2.001, 1.549], [8.004, 6.003, 3.098], [0.0, 2.001, 3.098], [4.002, 6.003, 3.098], [4.002, 2.001, 3.098], [0.0, 0.0, 4.406], [0.0, 4.002, 4.406], [4.002, 8.004, 4.406], [4.002, 4.002, 4.406], [6.006, -0.11, 5.714], [6.0, 4.073, 5.722], [1.995, 8.005, 5.729], [2.0, 3.996, 5.701], [5.954, 1.971, 7.082], [2.067, 2.017, 7.263], [1.962, 5.983, 7.261], [6.057, 5.987, 7.455], [7.947, 2.044, 8.604], [4.078, 1.958, 8.758], [3.821, 5.944, 9.068], [0.504, 6.165, 9.433], [6.256, 6.074, 9.991], [7.315, 3.718, 10.05], [7.678, 0.311, 10.159], [4.288, 0.034, 10.165], [4.362, 3.911, 10.118], [2.307, 6.619, 10.709], [0.296, 5.277, 11.491], [5.982, 0.15, 11.777], [5.932, 4.129, 11.874], [7.57, 2.124, 11.987], [1.691, 1.956, 12.102], [3.366, 3.31, 12.178], [0.893, 7.914, 12.255], [4.281, 6.124, 12.248], [3.471, 0.667, 12.312], [5.309, 2.1, 12.424], [6.568, 6.248, 12.459], [2.175, 5.356, 12.579], [1.076, 3.618, 13.594], [0.239, 6.062, 13.885], [7.353, 0.5, 14.029], [2.608, 6.948, 13.996], [4.996, 7.704, 14.085], [6.566, 2.929, 14.081], [1.815, 1.287, 14.157], [5.779, 5.264, 14.167], [3.461, 4.552, 14.188], [4.184, 2.115, 14.25], [0.188, 2.124, 15.696], [7.455, 4.488, 15.713], [0.982, 7.668, 15.706], [1.751, 5.299, 15.713], [6.644, 6.904, 15.742], [2.529, 2.938, 15.745], [5.835, 1.274, 15.774], [3.398, 0.456, 15.785], [4.198, 6.13, 15.787], [5.033, 3.69, 15.837], [1.784, 1.296, 17.405], [7.426, 0.504, 17.423], [5.011, 7.698, 17.426], [2.57, 6.895, 17.415], [0.991, 3.697, 17.431], [6.641, 2.886, 17.454], [4.176, 2.085, 17.415], [0.207, 6.102, 17.43], [5.826, 5.3, 17.413], [3.371, 4.506, 17.404], [0.237, 2.097, 19.152], [5.783, 1.292, 19.114], [3.394, 0.489, 19.1], [1.013, 7.71, 19.118], [7.406, 4.507, 19.123], [4.958, 3.686, 19.08], [2.609, 2.894, 19.125], [6.596, 6.894, 19.094], [4.191, 6.089, 19.087], [1.806, 5.316, 19.121]]}}, {"contact_face": "(100)", "contact_strains_percent": [0.9, 0.9], "area_angstrom2": 80.1, "formula": "Ga20In20Ni102P47", "electron_barrier_eV": 0.86, "hole_barrier_eV": 0.87, "interface_energy_J_per_m2": 0.06, "rough_electron_barriers_at_the_semiconductors_upper_and_lower_faces_from_the_field_in_its_middle_eV": [0.8, 0.93], "depth_of_the_deepest_atom_whose_bonding_differs_from_the_bulks_angstrom": 4.0, "k_mesh": [4, 4, 1], "largest_force_eV_per_angstrom": 0.053, "relaxation_settled": true, "thickest_mixed_layer_angstrom": 2.9, "contact_atoms": 102, "contact_atoms_over_3.6_angstrom_from_the_semiconductors": 45, "structure_from_the_learned_potential": {"lattice_angstrom": [[4.002, 8.004, 0.0], [-8.004, 4.002, 0.0], [0.249, 2.584, 36.7]], "species": ["Ni", "Ni", "Ni", "Ni", "Ni", "Ni", "Ni", "Ni", "Ni", "Ni", "Ni", "Ni", "Ni", "P", "P", "P", "Ni", "Ni", "Ni", "P", "Ni", "P", "Ni", "Ni", "Ni", "P", "Ni", "Ni", "Ni", "Ni", "Ni", "In", "In", "In", "In", "In", "P", "P", "P", "P", "P", "Ga", "Ga", "Ga", "Ga", "Ga", "P", "P", "P", "P", "P", "In", "In", "In", "In", "In", "P", "P", "P", "P", "P", "Ga", "Ga", "Ga", "Ga", "Ga", "P", "P", "P", "P", "P", "In", "In", "In", "In", "In", "P", "P", "P", "P", "P", "Ga", "Ga", "Ga", "Ga", "Ga", "P", "P", "P", "P", "P", "In", "In", "In", "In", "In", "P", "P", "P", "P", "P", "Ni", "Ga", "Ni", "Ga", "Ni", "Ga", "Ni", "P", "Ni", "Ni", "Ni", "Ni", "Ga", "Ni", "Ga", "Ni", "P", "Ni", "Ni", "P", "P", "P", "P", "Ni", "Ni", "Ni", "Ni", "Ni", "Ni", "Ni", "Ni", "Ni", "Ni", "Ni", "Ni", "Ni", "Ni", "Ni", "Ni", "Ni", "Ni", "Ni", "Ni", "Ni", "Ni", "Ni", "Ni", "Ni", "Ni", "Ni", "Ni", "Ni", "Ni", "Ni", "Ni", "Ni", "Ni", "Ni", "Ni", "Ni", "Ni", "Ni", "Ni", "Ni", "Ni", "Ni", "Ni", "Ni", "Ni", "Ni", "Ni", "Ni", "Ni", "Ni", "Ni", "Ni", "Ni", "Ni", "Ni", "Ni", "Ni", "Ni", "Ni", "Ni", "Ni", "Ni", "Ni", "Ni"], "cartesian_positions_angstrom": [[0.896, 9.551, -14.446], [-2.203, 10.469, -14.424], [-5.397, 5.757, -14.419], [-4.366, 9.409, -14.414], [0.338, 6.172, -14.371], [-0.952, 2.66, -14.34], [-1.19, 8.189, -14.359], [-3.361, 7.133, -14.305], [2.351, 7.577, -14.339], [-7.483, 4.596, -14.36], [-4.124, 3.701, -14.268], [-2.026, 5.013, -14.259], [1.728, 3.983, -14.148], [-0.178, 4.337, -13.269], [0.494, 7.928, -12.964], [-2.906, 5.959, -12.511], [-0.878, 9.62, -12.468], [0.576, 2.315, -12.482], [-5.831, 4.338, -12.406], [-4.765, 8.853, -12.406], [-3.305, 10.397, -12.28], [-0.211, 0.322, -12.353], [-4.931, 6.738, -12.289], [-2.078, 1.462, -12.255], [-0.724, 6.276, -12.181], [-3.862, 3.385, -12.13], [2.179, 6.839, -12.038], [-2.673, 8.012, -11.951], [-1.82, 4.006, -11.843], [1.261, 4.516, -11.644], [-3.913, 5.056, -10.721], [-6.218, 6.332, -10.106], [-1.992, 9.714, -10.063], [-1.788, 6.36, -9.846], [-1.972, 2.255, -9.858], [1.954, 5.952, -9.678], [-4.042, 5.932, -8.535], [-0.038, 9.988, -8.386], [-3.922, 10.018, -8.349], [0.017, 2.023, -8.302], [-0.001, 6.044, -8.121], [-4.033, 3.998, -7.098], [-3.995, 7.982, -7.107], [0.04, -0.0, -7.016], [-0.02, 3.978, -6.938], [0.012, 8.085, -6.945], [-5.979, 4.009, -5.716], [2.033, 3.99, -5.728], [2.037, 8.016, -5.703], [-2.054, 3.996, -5.719], [-2.028, 8.001, -5.716], [-2.001, 10.005, -4.164], [-6.003, 6.003, -4.164], [2.001, 6.003, -4.164], [-2.001, 2.001, -4.164], [-2.001, 6.003, -4.164], [0.0, 10.005, -2.616], [-4.002, 6.003, -2.616], [-4.002, 10.005, -2.616], [0.0, 2.001, -2.616], [0.0, 6.003, -2.616], [-4.002, 4.002, -1.308], [-4.002, 8.004, -1.308], [0.0, 0.0, -1.308], [0.0, 4.002, -1.308], [0.0, 8.004, -1.308], [-6.003, 4.002, 0.0], [2.001, 4.002, 0.0], [2.001, 8.004, 0.0], [-2.001, 4.002, 0.0], [-2.001, 8.004, 0.0], [-2.001, 10.005, 1.549], [-6.003, 6.003, 1.549], [2.001, 6.003, 1.549], [-2.001, 2.001, 1.549], [-2.001, 6.003, 1.549], [0.0, 10.005, 3.098], [-4.002, 6.003, 3.098], [-4.002, 10.005, 3.098], [0.0, 2.001, 3.098], [0.0, 6.003, 3.098], [-4.002, 4.002, 4.406], [-4.002, 8.004, 4.406], [0.0, 0.0, 4.406], [0.0, 4.002, 4.406], [0.0, 8.004, 4.406], [-6.027, 4.084, 5.712], [1.995, 3.904, 5.647], [2.041, 7.973, 5.738], [-1.99, 3.978, 5.792], [-2.012, 7.984, 5.689], [-2.154, 10.038, 7.141], [1.982, 5.853, 7.183], [-1.76, 1.927, 7.378], [-1.963, 6.044, 7.327], [-5.924, 6.04, 7.372], [-4.063, 2.18, 8.529], [-4.055, 9.672, 8.829], [0.112, 6.274, 8.858], [-3.969, 6.238, 9.01], [0.259, 2.619, 9.166], [0.737, 8.275, 9.54], [3.094, 7.683, 9.71], [1.131, 4.535, 9.924], [-3.925, 4.068, 9.977], [-2.866, 8.143, 10.023], [-1.248, 4.564, 10.116], [-1.53, 1.899, 10.268], [-1.042, 9.317, 10.363], [-4.899, 7.025, 10.93], [-4.677, 9.589, 11.074], [0.611, 2.475, 11.421], [-5.156, 3.012, 11.819], [1.46, 6.992, 11.808], [0.506, 9.143, 11.922], [-1.453, 7.357, 11.933], [-2.641, 4.015, 11.961], [1.757, 4.376, 12.027], [-4.139, 11.938, 11.962], [-0.284, 5.218, 12.131], [-6.165, 4.9, 12.332], [-3.676, 6.058, 12.406], [-1.474, 2.036, 12.463], [-3.008, 9.845, 12.453], [-5.605, 6.769, 13.461], [-3.416, 7.966, 13.583], [-4.781, 10.139, 13.67], [-1.275, 9.231, 13.707], [-4.41, 4.544, 13.74], [0.255, 1.544, 13.807], [2.095, 8.336, 13.785], [-2.083, 5.797, 13.766], [0.022, 7.09, 13.786], [-0.956, 3.649, 13.851], [-3.162, 2.486, 13.877], [-6.569, 3.383, 13.902], [1.18, 4.896, 13.983], [1.657, 6.631, 15.546], [0.391, 8.758, 15.516], [-1.741, 7.535, 15.468], [-3.0, 9.634, 15.49], [3.761, 7.827, 15.536], [-1.444, 1.987, 15.578], [-2.678, 4.157, 15.54], [-4.84, 2.898, 15.548], [-6.036, 5.102, 15.531], [0.74, 3.192, 15.548], [-0.519, 5.394, 15.562], [-3.898, 6.31, 15.434], [-5.091, 8.423, 15.481], [2.09, 8.291, 17.24], [-3.149, 2.439, 17.229], [-1.3, 9.195, 17.214], [-6.528, 3.357, 17.194], [0.261, 1.521, 17.218], [-0.975, 3.696, 17.226], [-2.217, 5.859, 17.205], [-4.359, 4.614, 17.206], [-5.568, 6.774, 17.21], [1.197, 4.918, 17.211], [-0.06, 7.076, 17.224], [-3.433, 7.975, 17.203], [-4.665, 10.124, 17.215], [-1.44, 1.984, 18.903], [-2.675, 4.154, 18.9], [-4.84, 2.884, 18.896], [-6.055, 5.063, 18.88], [0.724, 3.244, 18.897], [-0.51, 5.395, 18.934], [-1.738, 7.519, 18.942], [-3.89, 6.305, 18.905], [-5.133, 8.454, 18.928], [1.633, 6.6, 18.937], [0.403, 8.729, 18.951], [-2.98, 9.667, 18.914], [3.801, 7.829, 18.906], [-0.99, 3.691, 20.572], [-2.241, 5.85, 20.627], [-4.393, 4.59, 20.553], [-5.572, 6.74, 20.587], [1.176, 4.917, 20.665], [-0.023, 7.033, 20.716], [-1.306, 9.193, 20.621], [-3.441, 7.982, 20.639], [-4.673, 10.142, 20.605], [2.16, 8.305, 20.62], [-3.145, 2.431, 20.571], [-6.52, 3.362, 20.6], [0.284, 1.573, 20.578]]}, "structure_relaxed_in_r2scan": {"lattice_angstrom": [[4.002, 8.004, 0.0], [-8.004, 4.002, 0.0], [0.256, 2.587, 36.788]], "species": ["Ni", "Ni", "Ni", "Ni", "Ni", "Ni", "Ni", "Ni", "Ni", "Ni", "Ni", "Ni", "Ni", "P", "P", "P", "Ni", "Ni", "Ni", "P", "Ni", "P", "Ni", "Ni", "Ni", "P", "Ni", "Ni", "Ni", "Ni", "Ni", "In", "In", "In", "In", "In", "P", "P", "P", "P", "P", "Ga", "Ga", "Ga", "Ga", "Ga", "P", "P", "P", "P", "P", "In", "In", "In", "In", "In", "P", "P", "P", "P", "P", "Ga", "Ga", "Ga", "Ga", "Ga", "P", "P", "P", "P", "P", "In", "In", "In", "In", "In", "P", "P", "P", "P", "P", "Ga", "Ga", "Ga", "Ga", "Ga", "P", "P", "P", "P", "P", "In", "In", "In", "In", "In", "P", "P", "P", "P", "P", "Ni", "Ga", "Ni", "Ga", "Ni", "Ga", "Ni", "P", "Ni", "Ni", "Ni", "Ni", "Ga", "Ni", "Ga", "Ni", "P", "Ni", "Ni", "P", "P", "P", "P", "Ni", "Ni", "Ni", "Ni", "Ni", "Ni", "Ni", "Ni", "Ni", "Ni", "Ni", "Ni", "Ni", "Ni", "Ni", "Ni", "Ni", "Ni", "Ni", "Ni", "Ni", "Ni", "Ni", "Ni", "Ni", "Ni", "Ni", "Ni", "Ni", "Ni", "Ni", "Ni", "Ni", "Ni", "Ni", "Ni", "Ni", "Ni", "Ni", "Ni", "Ni", "Ni", "Ni", "Ni", "Ni", "Ni", "Ni", "Ni", "Ni", "Ni", "Ni", "Ni", "Ni", "Ni", "Ni", "Ni", "Ni", "Ni", "Ni", "Ni", "Ni", "Ni", "Ni", "Ni", "Ni"], "cartesian_positions_angstrom": [[0.926, 9.552, -14.466], [-2.235, 10.481, -14.453], [-5.407, 5.778, -14.445], [-4.377, 9.397, -14.423], [0.286, 6.185, -14.384], [-0.93, 2.674, -14.36], [-1.171, 8.226, -14.411], [-3.345, 7.139, -14.314], [2.34, 7.549, -14.374], [-7.499, 4.614, -14.379], [-4.146, 3.7, -14.277], [-2.035, 4.991, -14.252], [1.695, 3.988, -14.169], [-0.176, 4.342, -13.23], [0.47, 7.929, -12.938], [-2.872, 5.956, -12.482], [-0.879, 9.662, -12.512], [0.572, 2.305, -12.472], [-5.826, 4.357, -12.418], [-4.72, 8.839, -12.4], [-3.293, 10.399, -12.273], [-0.22, 0.317, -12.351], [-4.911, 6.717, -12.304], [-2.09, 1.464, -12.253], [-0.674, 6.243, -12.125], [-3.844, 3.397, -12.13], [2.167, 6.839, -12.046], [-2.629, 8.017, -11.961], [-1.814, 3.994, -11.819], [1.319, 4.49, -11.645], [-3.909, 5.034, -10.705], [-6.2, 6.32, -10.108], [-1.995, 9.723, -10.07], [-1.816, 6.379, -9.828], [-1.977, 2.249, -9.844], [1.928, 5.942, -9.681], [-4.047, 5.942, -8.506], [-0.05, 9.985, -8.382], [-3.929, 10.021, -8.358], [0.029, 2.015, -8.309], [-0.016, 6.044, -8.112], [-4.035, 3.999, -7.092], [-4.006, 7.986, -7.109], [0.032, -0.008, -7.021], [-0.019, 3.972, -6.941], [0.009, 8.08, -6.937], [-5.988, 4.006, -5.714], [2.028, 3.994, -5.722], [2.035, 8.015, -5.7], [-2.052, 3.993, -5.717], [-2.035, 8.004, -5.715], [-2.001, 10.005, -4.164], [-6.003, 6.003, -4.164], [2.001, 6.003, -4.164], [-2.001, 2.001, -4.164], [-2.001, 6.003, -4.164], [0.0, 10.005, -2.616], [-4.002, 6.003, -2.616], [-4.002, 10.005, -2.616], [0.0, 2.001, -2.616], [0.0, 6.003, -2.616], [-4.002, 4.002, -1.308], [-4.002, 8.004, -1.308], [0.0, 0.0, -1.308], [0.0, 4.002, -1.308], [0.0, 8.004, -1.308], [-6.003, 4.002, 0.0], [2.001, 4.002, 0.0], [2.001, 8.004, 0.0], [-2.001, 4.002, 0.0], [-2.001, 8.004, 0.0], [-2.001, 10.005, 1.549], [-6.003, 6.003, 1.549], [2.001, 6.003, 1.549], [-2.001, 2.001, 1.549], [-2.001, 6.003, 1.549], [0.0, 10.005, 3.098], [-4.002, 6.003, 3.098], [-4.002, 10.005, 3.098], [0.0, 2.001, 3.098], [0.0, 6.003, 3.098], [-4.002, 4.002, 4.406], [-4.002, 8.004, 4.406], [0.0, 0.0, 4.406], [0.0, 4.002, 4.406], [0.0, 8.004, 4.406], [-6.027, 4.087, 5.698], [1.995, 3.896, 5.642], [2.042, 7.969, 5.719], [-1.988, 3.957, 5.806], [-2.012, 7.97, 5.69], [-2.163, 10.038, 7.104], [1.984, 5.852, 7.156], [-1.813, 1.883, 7.403], [-1.958, 6.031, 7.334], [-5.924, 6.03, 7.362], [-4.119, 2.199, 8.531], [-4.04, 9.691, 8.793], [0.14, 6.308, 8.819], [-3.983, 6.271, 9.007], [0.297, 2.645, 9.177], [0.759, 8.321, 9.48], [3.089, 7.673, 9.668], [1.111, 4.584, 9.929], [-3.932, 4.097, 9.965], [-2.906, 8.144, 10.012], [-1.261, 4.531, 10.091], [-1.467, 1.887, 10.206], [-1.046, 9.275, 10.363], [-4.893, 7.034, 10.956], [-4.69, 9.591, 11.061], [0.638, 2.479, 11.415], [-5.143, 2.988, 11.809], [1.453, 6.98, 11.782], [0.549, 9.146, 11.89], [-1.466, 7.361, 11.908], [-2.652, 4.039, 11.958], [1.748, 4.383, 12.022], [-4.156, 11.948, 11.938], [-0.305, 5.244, 12.11], [-6.152, 4.883, 12.302], [-3.677, 6.037, 12.419], [-1.45, 2.051, 12.419], [-3.014, 9.87, 12.429], [-5.598, 6.766, 13.441], [-3.404, 7.982, 13.547], [-4.774, 10.163, 13.685], [-1.258, 9.24, 13.712], [-4.408, 4.539, 13.765], [0.249, 1.543, 13.794], [2.086, 8.342, 13.775], [-2.091, 5.798, 13.79], [0.01, 7.101, 13.786], [-0.96, 3.664, 13.842], [-3.158, 2.482, 13.869], [-6.563, 3.386, 13.895], [1.172, 4.926, 13.967], [1.648, 6.634, 15.558], [0.397, 8.764, 15.523], [-1.746, 7.54, 15.479], [-2.995, 9.639, 15.5], [3.759, 7.836, 15.534], [-1.444, 1.988, 15.573], [-2.67, 4.156, 15.545], [-4.833, 2.899, 15.558], [-6.052, 5.104, 15.534], [0.739, 3.198, 15.538], [-0.512, 5.395, 15.57], [-3.911, 6.323, 15.454], [-5.094, 8.433, 15.487], [2.091, 8.296, 17.257], [-3.146, 2.447, 17.248], [-1.295, 9.2, 17.232], [-6.528, 3.368, 17.211], [0.256, 1.529, 17.226], [-0.969, 3.693, 17.237], [-2.215, 5.854, 17.221], [-4.362, 4.614, 17.22], [-5.577, 6.776, 17.227], [1.199, 4.922, 17.238], [-0.061, 7.081, 17.24], [-3.438, 7.977, 17.23], [-4.667, 10.136, 17.226], [-1.437, 1.984, 18.946], [-2.668, 4.151, 18.939], [-4.84, 2.898, 18.946], [-6.062, 5.065, 18.925], [0.72, 3.239, 18.939], [-0.508, 5.39, 18.968], [-1.746, 7.522, 18.976], [-3.889, 6.299, 18.941], [-5.133, 8.461, 18.962], [1.637, 6.614, 18.975], [0.394, 8.742, 18.996], [-2.976, 9.681, 18.947], [3.793, 7.834, 18.944], [-0.991, 3.697, 20.642], [-2.227, 5.85, 20.681], [-4.384, 4.603, 20.619], [-5.568, 6.74, 20.645], [1.182, 4.914, 20.699], [-0.03, 7.044, 20.751], [-1.318, 9.194, 20.688], [-3.447, 7.989, 20.698], [-4.67, 10.145, 20.676], [2.147, 8.307, 20.682], [-3.147, 2.439, 20.631], [-6.53, 3.376, 20.654], [0.281, 1.575, 20.646]]}}], "notes_on_the_results": {"notes": ["in cells 1, 2, 3 and 4 the two interfaces together are rich in the semiconductor's anions, as the search could choose among a face's endings and add atoms; a real contact with fewer to draw on could have another barrier", "in all of its cells the two crystals have mixed, so the interface isn't abrupt: the barrier there is that of the mixed layer found, and not of the contact's own crystal and face, and the interface energy includes the heat of that reaction, as far as this thin cell and short search let it go", "the search could add or remove atoms at the chemical potentials given, as if from a reservoir, and the interface energy includes what that gained; had the two crystals been their only source, with pure elements left over or the alloy's proportions shifted, the same cells would give 0.16 J/m², or less if those elements reacted in turn", "along (001) this ordered alloy is a stack of pure planes, and the search tried only three of each face's four endings, so which parent compound's layer meets the contact, and a surplus of up to a plane, may come from that limit or from only a slight preference"]}, "run_times": ["structure search with the learned potential PET-MAD, 7 runs (149 to 241 atoms): 534 to 1,496 s each on 16 vCPUs (AMD EPYC, Intel Xeon).", "r²SCAN relaxation in our DFT code, 4 runs (149 to 189 atoms): 525 to 957 s each on 16 vCPUs (AMD EPYC).", "r²SCAN single point in our DFT code (186 atoms): 10,661 s on 60 vCPUs (Intel Xeon).", "r²SCAN single point in our DFT code, 3 runs (149 to 189 atoms): 725 to 822 s each on 60 vCPUs (AMD EPYC, Intel Xeon)."]}